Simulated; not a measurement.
{"material": "amorphous SiO₂/largely crystalline HfO₂ with an oxide layer of 75% In and 25% Ge", "family": "dipole layers between amorphous silica and largely crystalline hafnia", "design": {"dopant": "Ge", "codopant": "In", "share": 75}, "added_cations_1e14_per_cm2": {"Ge": 1.81, "In": 5.44}, "method": "Learned potentials made this structure. NEP89 quenched the two films, and PET-MAD relaxed them, and then, with every mass set to 25 u, melted the middle of the stack at 5000 K, held it at 3200 K for 4.5 ps, cooled it to 1400 K in 9 ps and then to 100 K, and relaxed it. r²SCAN at 500 eV (PAW, Γ point, dipole correction) then relaxed it for up to 12 steps, towards 0.12 eV/Å. Atoms tagged 0 stayed where the potentials put them, and those tagged 2 moved as one body. The undoped stacks' and crystalline oxides' values were calculated beforehand in the DFT code, with the same PAW files. A threshold shift is the vacuum step of a blank, which is the same stack with a layer of HfO₂, less this stack's.", "check_against_measurements": "This method missed its check: for six elements, differences between mean shifts were 0.32 V off, where 0.25 was allowed and predicting no change gives 0.44. That supports a large change's direction, and not its size. The other quantities are unchecked. No measured shift was compared for Ge. No measured shift was compared for In.", "limits": "There is no silicon channel, gate metal or fixed charge, and the layer was put at the interface by hand. The potentials have no explicit long-range electrostatics. PET-MAD's energies favour large dipoles more than r²SCAN's do, so it probably exaggerates differences between layers. The slab's free faces can set its gap. The melt's height is fixed by an assumed volume for each oxide, which the added thickness mostly repeats.", "note": "This is one small glass. Its step scatters from glass to glass by 0.6 to 1.2 V, depending on the layer, so only the mean of many is a prediction. A state's shares are as the DFT code divides it among the atoms, and another division would give other shares.", "zero_of_the_shifts": "The blank only adds HfO₂ to HfO₂, which should shift nothing, yet its vacuum step lies 0.26 ± 0.05 V from that of the stack with no layer, for an unknown cause. So the zero of these shifts is unsure by about that much, and those from the blank were mostly more negative than the measured ones. This layer's mean shift is negative from the blank and positive from the stack with no layer, so the calculation doesn't show which way it moves a threshold.", "threshold_shift_of_all_cells_V": {"mean": -0.143, "standard_error": 0.076, "cells": 127, "mean_from_the_stack_with_no_layer": 0.118}, "r2SCAN": {"vacuum_step_hafnia_less_silica_eV": -1.222, "slab_gap_eV": 3.145, "highest_filled_state_shares": {"O": 0.95, "Si": 0.0, "Hf": 0.05, "In": 0.0, "Ge": 0.0}, "lowest_empty_state_shares": {"O": 0.58, "Si": 0.02, "Hf": 0.08, "In": 0.3, "Ge": 0.03}, "threshold_shift_V": -0.327, "largest_force_left_eV_per_angstrom": 0.173, "dopants": {"Ge": {"effective_coordination_number": 3.96, "oxygen_bond_angstrom": 1.76, "share_of_its_oxygens_on_Si": 0.25, "share_of_its_oxygens_on_Hf": 0.75}, "In": {"effective_coordination_number": 4.33, "oxygen_bond_angstrom": 2.098, "share_of_its_oxygens_on_Si": 0.5, "share_of_its_oxygens_on_Hf": 0.64}}, "Si_O_Si_bridges": 40, "oxygens_on_one_Si": 17, "O_O_bonds": 0}, "structure_from_the_learned_potentials": {"cell_angstrom": [10.5, 10.5, 29.0], "elements": "O O Si O O O O O O O Si O O O Si Si O O Si Si O O Si Si O O Si O Si Si O Si Si Si Si Si O Si Si O Si O Si O O O O O Si O O O O O O Si O O O O O O O Si O O Si O O O O O Hf O O Hf O O O O O Hf Hf Hf O Hf O O O O Hf O O O Hf O O Hf Hf O O O O O O O Hf O O O Hf Hf Hf O O O O O O O O Hf O O O Hf Hf Hf O Hf O Hf O O Hf O O O O Hf Hf Hf O O O In O In O O In O O O O Ge In O O O Ge O O In In", "tags": "010111010010110100001001011111000111000000000101000011110111110111111000211212212211112222212211112211211212211121122121221121121222211211221221111111111111111111111", "positions_angstrom": [[8.918, 8.432, 8.332], [1.28, 2.697, 12.953], [9.775, 1.052, 7.098], [7.464, 10.161, 10.714], [10.178, 8.316, 10.841], [5.213, 0.889, 10.965], [4.837, 8.443, 7.93], [2.033, 6.862, 10.486], [6.283, 1.078, 8.546], [0.777, 1.049, 6.511], [6.98, 8.712, 11.363], [5.702, 6.305, 5.501], [0.516, 0.724, 11.266], [4.618, 6.496, 9.852], [7.134, 6.383, 6.374], [0.371, 1.389, 12.745], [3.78, 4.45, 5.246], [2.109, 9.531, 5.386], [1.842, 8.138, 6.227], [5.511, 2.351, 7.9], [3.778, 5.622, 18.283], [2.535, 3.349, 7.2], [4.111, 5.93, 5.897], [8.527, 3.566, 10.442], [6.579, 3.515, 7.677], [1.006, 0.294, 13.849], [0.278, 1.65, 9.95], [3.636, 5.471, 11.999], [8.618, 1.447, 14.643], [9.102, 7.675, 9.73], [4.159, 5.885, 7.521], [8.142, 3.76, 7.399], [2.794, 3.078, 8.769], [4.826, 6.871, 18.279], [3.259, 5.789, 10.444], [0.475, 6.855, 10.937], [8.94, 2.442, 6.799], [2.239, 0.499, 6.084], [9.228, 8.556, 6.741], [8.087, 7.658, 5.972], [5.133, 6.892, 8.364], [8.111, 5.044, 6.374], [3.501, 2.99, 5.936], [4.367, 2.756, 8.969], [4.866, 2.257, 6.426], [10.024, 2.925, 10.626], [2.849, 6.98, 5.578], [5.278, 3.456, 15.928], [3.508, 9.333, 8.259], [3.264, 0.193, 7.365], [6.653, 6.576, 7.916], [2.259, 8.384, 7.796], [7.588, 7.584, 10.332], [0.299, 6.154, 12.385], [5.361, 6.606, 16.59], [4.327, 10.042, 11.158], [0.204, 7.961, 6.284], [2.69, 4.472, 9.677], [7.447, 2.335, 10.523], [3.869, 7.352, 13.967], [5.352, 8.797, 11.344], [5.678, 5.42, 13.813], [8.663, 4.085, 8.91], [6.646, 0.99, 10.182], [3.452, 9.749, 9.817], [9.966, 6.265, 9.742], [4.116, 5.843, 13.524], [1.736, 2.041, 9.359], [9.721, 2.623, 18.552], [9.102, 10.183, 6.489], [2.8, 1.732, 5.153], [9.939, 0.973, 8.718], [10.293, 7.963, 23.42], [3.926, 2.363, 19.309], [6.663, 9.428, 18.561], [6.793, 2.716, 23.422], [1.498, 5.178, 20.169], [1.546, 4.009, 23.794], [3.293, 1.24, 22.033], [4.715, 7.652, 19.907], [10.292, 9.215, 21.836], [3.293, 2.714, 23.42], [6.476, 5.086, 15.904], [10.457, 9.512, 19.51], [7.353, 1.039, 17.519], [6.927, 8.126, 19.944], [8.543, 1.57, 23.847], [3.293, 6.491, 22.035], [6.794, 6.49, 22.034], [8.542, 9.259, 23.794], [8.544, 5.378, 22.322], [8.797, 0.307, 20.057], [10.294, 6.493, 22.031], [1.542, 1.568, 23.845], [0.603, 9.931, 16.096], [3.927, 8.233, 17.778], [0.328, 8.017, 15.643], [0.035, 3.3, 16.816], [3.293, 7.964, 23.422], [5.043, 1.568, 23.846], [1.628, 0.047, 20.21], [8.193, 7.617, 16.636], [10.293, 1.242, 22.034], [8.172, 4.636, 11.564], [3.631, 1.718, 14.518], [5.044, 6.818, 23.846], [3.105, 8.94, 19.622], [6.792, 9.214, 21.838], [10.292, 3.965, 21.84], [1.73, 9.83, 17.929], [7.74, 9.507, 16.723], [9.69, 6.473, 15.985], [6.794, 7.963, 23.421], [8.177, 5.614, 14.814], [6.949, 2.423, 19.544], [5.039, 4.009, 23.795], [8.54, 4.01, 23.796], [1.218, 7.868, 19.655], [6.793, 1.241, 22.035], [4.662, 10.354, 20.097], [8.546, 6.818, 23.847], [5.043, 0.128, 22.322], [6.448, 6.518, 18.824], [4.361, 0.965, 17.212], [3.293, 3.964, 21.837], [5.509, 1.046, 18.803], [6.932, 4.52, 19.493], [1.542, 0.128, 22.319], [5.09, 4.818, 20.267], [5.043, 5.378, 22.322], [5.042, 9.258, 23.795], [8.542, 0.129, 22.322], [6.793, 3.963, 21.839], [2.142, 3.475, 17.654], [10.361, 6.251, 19.608], [1.541, 9.259, 23.793], [2.72, 9.702, 15.344], [8.604, 5.321, 20.207], [3.293, 9.213, 21.837], [10.293, 2.714, 23.422], [3.261, 4.256, 19.611], [1.542, 5.379, 22.322], [1.542, 6.818, 23.847], [5.99, 9.681, 15.689], [0.396, 4.766, 15.374], [2.396, 1.322, 18.137], [1.03, 1.544, 16.44], [7.533, 6.046, 12.834], [3.045, 4.851, 14.348], [9.14, 2.622, 15.637], [1.112, 4.636, 13.414], [8.987, 7.931, 19.75], [3.386, 10.194, 12.46], [7.429, 8.099, 12.793], [7.074, 1.597, 14.308], [2.777, 0.281, 13.967], [5.508, 1.295, 15.465], [9.689, 9.835, 17.676], [10.191, 5.574, 17.75], [9.049, 10.492, 15.339], [8.402, 1.574, 18.869], [7.296, 4.401, 17.545], [9.345, 1.558, 13.195], [4.342, 8.355, 15.683], [3.243, 3.457, 15.848]]}, "structure_after_r2SCAN": {"cell_angstrom": [10.5, 10.5, 29.0], "elements": "O O Si O O O O O O O Si O O O Si Si O O Si Si O O Si Si O O Si O Si Si O Si Si Si Si Si O Si Si O Si O Si O O O O O Si O O O O O O Si O O O O O O O Si O O Si O O O O O Hf O O Hf O O O O O Hf Hf Hf O Hf O O O O Hf O O O Hf O O Hf Hf O O O O O O O Hf O O O Hf Hf Hf O O O O O O O O Hf O O O Hf Hf Hf O Hf O Hf O O Hf O O O O Hf Hf Hf O O O In O In O O In O O O O Ge In O O O Ge O O In In", "tags": "010111010010110100001001011111000111000000000101000011110111110111111000211212212211112222212211112211211212211121122121221121121222211211221221111111111111111111111", "positions_angstrom": [[8.918, 8.432, 8.332], [1.353, 2.481, 12.814], [9.775, 1.052, 7.098], [7.504, 10.13, 10.664], [10.194, 8.237, 10.866], [5.258, 0.87, 10.955], [4.837, 8.443, 7.93], [2.075, 6.869, 10.446], [6.283, 1.078, 8.546], [0.777, 1.049, 6.511], [7.018, 8.707, 11.345], [5.702, 6.305, 5.501], [0.513, 0.589, 11.135], [4.644, 6.466, 9.849], [7.134, 6.383, 6.374], [0.364, 1.23, 12.614], [3.78, 4.45, 5.246], [2.109, 9.531, 5.386], [1.842, 8.138, 6.227], [5.511, 2.351, 7.9], [3.704, 5.143, 17.845], [2.535, 3.349, 7.2], [4.111, 5.93, 5.897], [8.571, 3.517, 10.416], [6.579, 3.515, 7.677], [0.959, 0.112, 13.693], [0.312, 1.62, 9.911], [3.621, 5.304, 11.903], [8.55, 1.224, 14.415], [9.142, 7.646, 9.712], [4.159, 5.885, 7.521], [8.142, 3.76, 7.399], [2.794, 3.078, 8.769], [4.664, 6.518, 17.944], [3.263, 5.764, 10.386], [0.516, 6.785, 10.884], [8.94, 2.442, 6.799], [2.239, 0.499, 6.084], [9.228, 8.556, 6.741], [8.087, 7.658, 5.972], [5.133, 6.892, 8.364], [8.111, 5.044, 6.374], [3.501, 2.99, 5.936], [4.367, 2.756, 8.969], [4.866, 2.257, 6.426], [10.081, 2.898, 10.6], [2.849, 6.98, 5.578], [5.352, 3.378, 15.753], [3.508, 9.333, 8.259], [3.264, 0.193, 7.365], [6.653, 6.576, 7.916], [2.259, 8.384, 7.796], [7.633, 7.535, 10.344], [0.366, 5.975, 12.272], [5.248, 6.368, 16.289], [4.362, 10.03, 11.144], [0.204, 7.961, 6.284], [2.644, 4.48, 9.618], [7.504, 2.286, 10.504], [3.9, 7.324, 13.681], [5.394, 8.784, 11.307], [5.727, 5.378, 13.638], [8.663, 4.085, 8.91], [6.678, 0.964, 10.163], [3.47, 9.741, 9.815], [10.025, 6.255, 9.642], [4.16, 5.79, 13.372], [1.773, 2.008, 9.349], [9.665, 2.292, 18.336], [9.102, 10.183, 6.489], [2.8, 1.732, 5.153], [9.939, 0.973, 8.718], [10.145, 7.52, 23.118], [3.867, 1.963, 18.985], [6.538, 9.029, 18.212], [6.644, 2.272, 23.12], [1.384, 4.782, 19.875], [1.398, 3.565, 23.492], [3.145, 0.797, 21.73], [4.51, 7.22, 19.551], [10.143, 8.771, 21.534], [3.145, 2.271, 23.118], [6.603, 5.002, 15.691], [10.311, 9.13, 19.211], [7.329, 0.655, 17.236], [6.784, 7.737, 19.618], [8.395, 1.126, 23.544], [3.145, 6.048, 21.732], [6.646, 6.047, 21.732], [8.393, 8.815, 23.492], [8.395, 4.934, 22.019], [8.65, -0.076, 19.744], [10.146, 6.049, 21.728], [1.394, 1.124, 23.542], [0.514, 9.652, 15.806], [3.706, 7.847, 17.457], [0.297, 7.733, 15.338], [-0.029, 3.015, 16.604], [3.145, 7.521, 23.119], [4.894, 1.125, 23.544], [1.466, -0.429, 19.965], [8.064, 7.211, 16.29], [10.144, 0.798, 21.731], [8.21, 4.599, 11.506], [3.51, 1.699, 14.567], [4.895, 6.375, 23.544], [2.921, 8.578, 19.301], [6.644, 8.77, 21.535], [10.144, 3.522, 21.538], [1.65, 9.525, 17.668], [7.663, 9.157, 16.357], [9.728, 6.17, 15.723], [6.646, 7.52, 23.119], [8.284, 5.331, 14.525], [6.864, 2.074, 19.216], [4.891, 3.565, 23.492], [8.391, 3.567, 23.494], [1.055, 7.476, 19.306], [6.645, 0.798, 21.732], [4.569, 9.921, 19.815], [8.397, 6.374, 23.544], [4.895, -0.316, 22.019], [6.291, 6.141, 18.501], [4.424, 0.528, 16.949], [3.144, 3.521, 21.534], [5.504, 0.585, 18.556], [6.82, 4.159, 19.16], [1.394, -0.315, 22.017], [4.94, 4.441, 19.94], [4.894, 4.935, 22.02], [4.894, 8.815, 23.492], [8.393, -0.314, 22.019], [6.644, 3.52, 21.536], [2.052, 3.16, 17.459], [10.238, 5.864, 19.357], [1.393, 8.815, 23.49], [2.648, 9.59, 15.188], [8.464, 4.926, 19.913], [3.145, 8.769, 21.535], [10.145, 2.271, 23.12], [3.141, 3.804, 19.36], [1.394, 4.935, 22.02], [1.394, 6.374, 23.544], [5.956, 9.486, 15.369], [0.451, 4.487, 15.178], [2.451, 0.987, 17.611], [0.868, 1.225, 16.226], [7.57, 6.054, 12.675], [3.096, 4.867, 14.266], [9.039, 2.367, 15.459], [1.248, 4.438, 13.24], [8.823, 7.544, 19.452], [3.435, 10.204, 12.444], [7.47, 8.105, 12.78], [7.012, 1.358, 14.037], [2.723, 0.297, 13.906], [5.457, 1.241, 15.244], [9.595, 9.421, 17.358], [10.125, 5.235, 17.494], [8.975, 10.234, 15.045], [8.343, 1.24, 18.578], [7.397, 4.144, 17.275], [9.335, 1.439, 13.013], [4.278, 8.251, 15.448], [3.385, 3.872, 16.015]]}, "run_times": ["melt and quench of 2 cells with the learned potential PET-MAD, 64 runs (165 atoms): 2,403 to 6,592 s each on 4 vCPUs (AMD EPYC, Intel Xeon).", "r²SCAN relaxation, 128 runs (165 atoms): 144 to 1,420 s each on 16 vCPUs (AMD EPYC, Intel Xeon).", "HSE06 single point, 4 runs (165 atoms): 436 to 690 s each on 16 vCPUs (AMD EPYC, Intel Xeon)."]}